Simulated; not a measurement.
{"formula": "Zr11Ni4Zn9", "space_group": "Cmmm", "property": "orbital make-up of the electronic states", "method": {"name": "r²SCAN, with Löwdin's projections of the states", "program": "our DFT code", "known_error": "In our tests on 61 crystals, our DFT code and VASP agreed within 0.05 eV on a centre and 1 point on a share nine times in ten, but another choice of orbitals often changes a share by 10 to 60% of itself, and typically moves a centre by 0.1 eV, or by 0.3 for an early metal's d and 0.7 for a metal's p."}, "notes": ["Our DFT code projects the states on free atoms' orbitals, made orthogonal by Löwdin's method, and our own script averages over energy, so counts and shares are approximate.", "A shell's centre is the mean energy of the middle 80% of its filled states, over all its element's atoms, and its marks are the means around their 10% and 90% points. Its count includes its share of the bonds, so a formally empty shell has one too.", "In our tests against measurement (in arXiv:1505.05245 and arXiv:2007.11150), r²SCAN put the d states of Zn and Cd 1.6 to 3.2 eV too high.", "Energies are from the Fermi level, and states are counted down to −12 eV, or −17 for Zr 4d and Zn 3d. A shell may have gaps between its marks, so its centre is a mean and needn't be a level. Weight in a distant band can pull a mark far out, and the centre too.", "Densities of states are of both spins, and are converged to about 5%, except beside narrow peaks and in dips. Those at the Fermi level are averaged over about 0.1 eV, so beside a steep edge they take in its tail.", "The rest of the states lies in shells that aren't named, such as most elements' outer s, or in no orbital, as between the atoms. Most metals' empty p shells aren't projected on, so their neighbours' counts and shares take in part of that weight.", "The remaining notes are on the crystal's structure and ground state.", "r²SCAN can give a metal moments that are too large, or that the real one lacks, and can choose the wrong order."], "caution": "The crystal's structure or ground state is in some doubt; see the notes after the results.", "structure": {"cell": {"a": 12.948, "b": 19.645, "c": 3.296}, "sites": [["Zr", "2a", 0, 0, 0], ["Zr", "4g", 0.3022, 0, 0], ["Zr", "4i", 0, 0.1652, 0], ["Zr", "4i", 0, 0.3695, 0], ["Zr", "8p", 0.2386, 0.1707, 0], ["Ni", "8q", 0.1526, 0.3998, 0.5], ["Zn", "2c", 0.5, 0, 0.5], ["Zn", "8q", 0.1041, 0.2652, 0.5], ["Zn", "8q", 0.1436, 0.07, 0.5]], "relaxed_in": "r²SCAN", "starting_structure": "a calculated one from the Alexandria database"}, "values": {"filled_shells": {"Zr 4d": {"electrons_per_atom": 3.4, "centre_eV": -1.97, "lower_mark_eV": -4.8, "upper_mark_eV": -0.4}, "Ni 3d": {"electrons_per_atom": 8.8, "centre_eV": -2.69, "lower_mark_eV": -3.5, "upper_mark_eV": -1.7}, "Zn 3d": {"electrons_per_atom": 9.9, "centre_eV": -7.19, "lower_mark_eV": -7.4, "upper_mark_eV": -7.0}}, "states_at_the_fermi_level_per_eV_per_atom": 0.62, "mean_states_per_eV_per_atom_in_ranges_from_the_fermi_level": {"−1.5 to 0 eV": 0.73, "−0.3 to 0 eV": 0.64, "0 to 0.3 eV": 0.64, "0 to 1.5 eV": 0.66}, "shares_at_the_fermi_level_percent": {"Zr 4d": 65, "Ni 3d": 10, "Zn 3d": 1, "the rest": 24}, "states_at_the_fermi_level_per_eV_per_atom_of_its_element": {"Zr 4d": 0.88, "Ni 3d": 0.37, "Zn 3d": 0.014}}, "ground_state": {"method": "r²SCAN", "program": "our DFT code", "energy_above_hull_meV_per_atom": 5, "magnetic_order": "ferromagnetic", "kind_of_order_is_decided_in_this_method": false}, "notes_on_the_results": {"notes": ["Within 1.5 eV of the Fermi level the density of states, per eV and atom and averaged over about 0.1 eV, is highest (0.79) at +1.45 eV. Within 1.5 eV of the Fermi level it is lowest (0.58) at +1.20 eV.", "The remaining notes are on the crystal's structure and ground state.", "The magnetic order is undecided, since the lowest states are too close to rank with confidence."]}, "run_times": {"this_property": ["Our DFT code, r²SCAN single point with density of states (24 atoms, 176 k-points, 720-point k-mesh for the density of states, spin-polarised): 3.2 min on 16 vCPUs (AMD EPYC)."]}}